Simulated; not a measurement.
{"formula": "Ru2P", "space_group": "Pnma", "property": "phonon-limited electrical resistivity", "method": {"name": "An attempt at harmonic phonons and their coupling to the electrons by linear response in r²SCAN, without spin–orbit coupling", "program": "dft", "known_error": "In our tests, several metals that have been made had an imaginary phonon in PBEsol, and of the 48 that didn't, three had one in r²SCAN."}, "caution": "The crystal's structure or ground state is in some doubt; see the notes after the results.", "values": {"resistivity_300K_microohm_cm": null}, "structure": {"cell": {"a": 5.842, "b": 3.86, "c": 6.992}, "sites": [["Ru", "4c", 0.0133, 0.25, 0.1503], ["Ru", "4c", 0.1387, 0.25, 0.5788], ["P", "4c", 0.2502, 0.25, 0.8891]], "relaxed_in": "r²SCAN", "starting_structure": "a measured one from the Crystallography Open Database"}, "ground_state": {"method": "r²SCAN", "program": "dft", "energy_above_hull_meV_per_atom": 21, "magnetic_order": "none"}, "notes_on_the_results": {"notes": ["No value is given. In r²SCAN it has an imaginary harmonic phonon, of 1.2i meV at Γ, which is small enough to be an error of the meshes or the functional. In that phonon, Ru has 81% of the atoms' mean square displacement and P 19%. That displacement is 96% along a. Of the mean square motion between Ru and its nearest neighbours (P), 12% is along the bonds and the rest across them. The interpolated phonons have a larger imaginary one, of 2.9i meV, which may be a real instability or the interpolation's fault. There were 3 runs, in which the phonons' mesh, the k-points and the Fermi surface's mesh stood for supercells of the following widths. At 12, 35 and 93 Å, a calculated phonon was imaginary, at 1.3i meV. At 14, 27 and 108 Å, a calculated phonon was imaginary, at 1.6i meV. At 15, 31 and 93 Å, a calculated phonon was imaginary, at 1.2i meV. No larger mesh was tried, by our limits on a calculation's memory and time.", "The remaining notes are on the crystal's structure and ground state.", "Learned potentials relaxed some other structures of this formula and put them higher, and DFT didn't calculate them, so one may still be lower."]}, "run_times": {"this_property": ["r²SCAN single point, 2 runs (12 atoms): 7 s (60 k-points) and 20 s (540 k-points) on 4 vCPUs (AMD EPYC).", "r²SCAN relaxation (12 atoms, 240 k-points, 6 steps): 9 s on 16 vCPUs (AMD EPYC).", "r²SCAN DFPT electron–phonon coupling with its ground state, Boltzmann resistivity and Eliashberg equations, completed despite an imaginary phonon, 3 runs (12 atoms): from 14 min (192 k-points, 24-point q-mesh, 5,184-point fine k- and q-mesh) to 44 min (144 k-points, 18-point q-mesh, 9,216-point fine k- and q-mesh) on 60 vCPUs (AMD EPYC), summing to 88 min.", "Together these used 88 vCPU-hours."]}}